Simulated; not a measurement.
{"formula": "Nb2Fe3Sn", "space_group": "P6_3/mmc", "property": "plasma frequency and Fermi velocity", "method": {"name": "r²SCAN", "program": "The DFT code and BoltzTraP2 26.3.1", "known_error": "In our tests on 28 metals, its plasma frequencies missed the measured ones by 13% in the median and were mostly too high, most of all in the magnets Fe and FeSn, at 1.7 and 2.6 times the measured."}, "notes": ["BoltzTraP2 interpolated the bands from 630 irreducible k-points. The sums over the Fermi surface are at 300 K, without spin–orbit coupling. The plasma frequency is Drude's, unscreened. All electrons are taken to have one mean free path λ, which isn't calculated. Correlations that make electrons heavier are left out.", "These are the figures of the magnetic order that is given, and can change much with that order.", "The remaining notes are on the crystal's structure and ground state.", "r²SCAN puts the magnetic metals Cr, Fe and Co too low in energy beside many of their compounds, so one that has been made can seem unstable, most of all where that element is among its competing phases.", "r²SCAN can give a metal moments that are too large, or that the real one lacks, and can choose the wrong order."], "structure": {"cell": {"a": 4.978, "c": 8.506}, "sites": [["Nb", "4f", "1/3", "2/3", 0.0657], ["Fe", "6h", 0.8243, 0.6486, 0.25], ["Sn", "2a", 0, 0, 0]], "relaxed_in": "r²SCAN", "starting_structure": "a calculated one from the Alexandria database"}, "values": {"plasma_frequency_eV": 1.7, "rms_fermi_velocity_1e5_m_per_s": 1.71, "resistivity_times_mean_free_path_1e-16_ohm_m2": 31.4, "lowest_plasma_frequency_eV": 1.64, "highest_plasma_frequency_eV": 1.73, "resistivity_times_mean_free_path_along_best_axis_1e-16_ohm_m2": 30.0, "resistivity_times_mean_free_path_along_worst_axis_1e-16_ohm_m2": 32.1}, "ground_state": {"method": "r²SCAN", "program": "dft", "energy_above_hull_meV_per_atom": 58, "magnetic_order": "antiferromagnetic"}, "notes_on_the_results": {"notes": ["The plasma frequency is 1.73 eV in the ab plane and 1.64 along c, with a root mean square of 1.70. On their own k-mesh, these sums have 0.58 states per eV and atom at the Fermi level.", "The resistivity times λ is 32.1 × 10⁻¹⁶ Ω m² in the ab plane and 30.0 along c, with a harmonic mean of 31.4."]}, "run_times": {"this_property": ["r²SCAN single point with band energies, 8 runs (12 atoms, 600 k-points, spin-polarised): from 24 s (bands at 56 k-points) to 79 s (bands at 320 k-points) on 16 vCPUs (AMD EPYC), summing to 7.2 min.", "BoltzTraP2, band interpolation and Boltzmann transport, 4 runs (12 atoms, 14 bands): from 6 s (56 irreducible k-points) to 11 s (630 irreducible k-points) on 4 vCPUs (AMD EPYC), summing to 30 s.", "Together these used 1.9 vCPU-hours."]}}